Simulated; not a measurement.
{"formula": "VCoRuZn", "space_group": "F-43m", "property": "Bader charges", "method": {"name": "r²SCAN, with Bader's analysis of the density", "program": "our DFT code", "known_error": "In our tests on over 100 crystals, our DFT code's and VASP's mean charges of an element differed by 0.01 e in the median, and by about 0.3 e at most, in perchlorates, where our DFT code's match a calculation with all the electrons."}, "notes": ["A Bader charge is not an oxidation state: in a salt it's usually smaller, and in an alloy it also counts how the atoms share the space.", "Our own script averages the atoms' charges, and gives any maximum of the density on a bond between two like atoms of a non-metal or metalloid to those atoms.", "Electrons between the atoms, as in an electride, count as an atom's unless the density has a maximum there.", "The remaining notes are on the crystal's structure and ground state.", "r²SCAN puts the magnetic metals Cr, Fe and Co too low in energy beside many of their compounds, so one that has been made can seem unstable, most of all where that element is among its competing phases.", "r²SCAN can give a metal moments that are too large, or that the real one lacks, and can choose the wrong order."], "structure": {"cell": {"a": 5.833}, "sites": [["V", "4a", 0, 0, 0], ["Co", "4c", 0.25, 0.25, 0.25], ["Ru", "4d", 0.75, 0.75, 0.75], ["Zn", "4b", 0.5, 0.5, 0.5]], "relaxed_in": "r²SCAN", "starting_structure": "a calculated one from the Open Quantum Materials Database"}, "values": {"mean_charges_e": {"V": 1.13, "Co": -0.37, "Ru": -0.91, "Zn": 0.15}, "mean_basin_volumes_Å3": {"V": 9.4, "Co": 12.5, "Ru": 16.9, "Zn": 10.8}}, "ground_state": {"method": "r²SCAN", "program": "our DFT code", "energy_above_hull_meV_per_atom": 38, "magnetic_order": "antiferromagnetic"}, "run_times": {"this_property": ["Our DFT code, r²SCAN single point with Bader charges (8 atoms, 2,048 k-points, spin-polarised): 1.9 min on 16 vCPUs (AMD EPYC)."]}}